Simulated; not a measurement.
{"formula": "Nb2S2IBr", "space_group": "Imm2", "property": "orbital make-up of the electronic states", "method": {"name": "r²SCAN+rVV10, with Löwdin's projections of the states", "program": "our DFT code", "known_error": "In our tests on 61 crystals, our DFT code and VASP agreed within 0.05 eV on a centre and 1 point on a share nine times in ten, but another choice of orbitals often changes a share by 10 to 60% of itself, and typically moves a centre by 0.1 eV, or by 0.3 for an early metal's d and 0.7 for a metal's p."}, "notes": ["Our DFT code projects the states on free atoms' orbitals, made orthogonal by Löwdin's method, and our own script averages over energy, so counts and shares are approximate.", "A shell's centre is the mean energy of the middle 80% of its filled states, over all its element's atoms, and its marks are the means around their 10% and 90% points. Its count includes its share of the bonds, so a formally empty shell has one too.", "Energies are from the valence-band top, and states are counted down to −17 eV. A shell may have gaps between its marks, so its centre is a mean and needn't be a level. Weight in a distant band can pull a mark far out, and the centre too.", "The shares of the highest filled and the lowest empty state are means over any states that are degenerate with them. Those within 0.3 eV can differ, since a flatter band nearby can outweigh that state.", "The rest of the states lies in shells that aren't named, such as most elements' outer s, or in no orbital, as between the atoms. Most metals' empty p shells aren't projected on, so their neighbours' counts and shares take in part of that weight.", "These states are calculated without spin–orbit coupling, which would split Br 4p and I 5p."], "caution": "The crystal's structure or ground state is in some doubt; see the notes after the results.", "values": {"filled_shells": {"Nb 4d": {"electrons_per_atom": 4.1, "centre_eV": -2.9, "lower_mark_eV": null, "upper_mark_eV": -0.4}, "S 3p": {"electrons_per_atom": 4.3, "centre_eV": -3.71, "lower_mark_eV": -5.3, "upper_mark_eV": -2.0}, "I 5p": {"electrons_per_atom": 5.2, "centre_eV": -3.2, "lower_mark_eV": -5.3, "upper_mark_eV": -1.7}, "Br 4p": {"electrons_per_atom": 5.3, "centre_eV": -4.22, "lower_mark_eV": -5.6, "upper_mark_eV": -2.4}}, "shares_within_0.3_eV_of_the_valence_band_top_percent": {"Nb 4d": 78, "S 3p": 12, "I 5p": 4, "Br 4p": 2, "the rest": 4}, "shares_within_0.3_eV_of_the_conduction_band_bottom_percent": {"Nb 4d": 80, "S 3p": 10, "I 5p": 2, "Br 4p": 2, "the rest": 6}, "shares_of_the_highest_filled_state_percent": {"Nb 4d": 77, "S 3p": 18, "I 5p": 3, "the rest": 2}, "shares_of_the_lowest_empty_state_percent": {"Nb 4d": 76, "S 3p": 9, "I 5p": 3, "Br 4p": 2, "the rest": 9}}, "structure": {"cell": {"a": 7.543, "b": 7.368, "c": 10.301}, "sites": [["Nb", "4c", 0.2144, 0, 0], ["Nb", "4d", 0, 0.1851, 0.1909], ["S", "4c", 0.2641, 0, 0.2286], ["S", "4d", 0, 0.234, 0.9589], ["I", "4c", 0.2529, 0, 0.7105], ["Br", "4d", 0, 0.2588, 0.465]], "relaxed_in": "r²SCAN+rVV10", "starting_structure": "a calculated one, made by putting other elements into a structure from the Materials Project or the Crystallography Open Database and relaxing it with the learned potential PET-OMat"}, "ground_state": {"method": "r²SCAN+rVV10", "program": "our DFT code", "energy_above_hull_meV_per_atom": 17, "magnetic_order": "none"}, "notes_on_the_results": {"notes": ["Part of Nb 4d lies far down, among the s bands, which pull its lower mark down to −8.1 eV, so that isn't given as a value.", "The remaining notes are on the crystal's structure and ground state.", "In r²SCAN+rVV10, a gap as narrow as this crystal's is often half the real one, or less."]}, "run_times": {"this_property": ["Our DFT code, r²SCAN+rVV10 single point with density of states (12 atoms, 6×6×6 k-mesh, 11×11×11 k-mesh for the density of states): 73 s on 16 vCPUs (Intel Xeon)."]}}